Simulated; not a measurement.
{"formula": "CoRh6Ir", "space_group": "P4/mmm", "property": "magnetocrystalline anisotropy and orbital moments", "method": {"name": "r²SCAN with spin–orbit coupling, in the projected form, by second variation, summed by tetrahedra", "program": "dft", "known_error": "On 20 ferromagnetic metals in our tests, given their measured structures and orders, it had the measured easy direction for 16 and the anisotropy constant within a factor of two for 10, but another order can reverse its sign. r²SCAN has no unique form for spins that can tilt. On 60 random magnets with small cells, in the DFT code but with smearing, older PAW data and coarser k-meshes, the spin–orbit part in its multicollinear form, which we trust less, differed from the projected form's by a median of 21%, and had the other sign for 6. In the projected form, second variation came within 10% of self-consistent runs for 56 of the 58 of those that had both."}, "notes": ["With so heavy an element, second variation can be a third off a self-consistent result.", "The anisotropy is for 0 K, and includes the dipolar energy. We haven't tested the orbital moments against measurements.", "An element's sites are numbered as they come in the structure.", "The remaining notes are on the crystal's structure and ground state.", "r²SCAN puts the magnetic metals Cr, Fe and Co too low in energy beside many of their compounds, so one that has been made can seem unstable, most of all where that element is among its competing phases.", "A non-collinear magnetic order, of which none was calculated, may be lower.", "r²SCAN can give a metal moments that are too large, or that the real one lacks, and can choose the wrong order."], "structure": {"cell": {"a": 5.357, "c": 3.771}, "sites": [["Co", "1a", 0, 0, 0], ["Rh", "2f", 0, 0.5, 0], ["Rh", "4k", 0.2486, 0.2486, 0.5], ["Ir", "1c", 0.5, 0.5, 0]], "relaxed_in": "r²SCAN", "starting_structure": "a calculated one from the Alexandria database"}, "values": {"anisotropy_constant_MJ_per_m3": -0.9, "anisotropy_energy_meV_per_magnetic_atom": -0.61, "easy_plane_at_right_angles_to": "c", "direction_is_clear_of_the_k_point_error": true, "orbital_moments_μB": {"spins along c": {"Co": 0.059, "Rh2": 0.015}, "spins along a": {"Co": 0.061, "Rh2": 0.019}}}, "ground_state": {"method": "r²SCAN", "program": "dft", "energy_above_hull_meV_per_atom": 21, "magnetic_order": "antiferromagnetic"}, "notes_on_the_results": {"notes": ["In the calculated order, spins are parallel out to 3.77 Å, and opposed in all of the Co–Co pairs at 5.36 Å and in all at 6.55 Å. The real crystal's pattern can be another.", "Spin–orbit coupling is added to the collinear state by second variation. In r²SCAN the spin moments within atomic spheres are Co ±2.19, Rh2 ±0.16 μB.", "The spins lie in the plane at right angles to c. Along c they cost 0.61 meV per magnetic atom more, so K = −0.90 MJ/m³, to within about 0.07 from the k-points and how they are summed.", "In meV per magnetic atom, the energy along a less that along c is made of −0.53 from spin–orbit coupling in second variation with smearing, −0.10 from removing the smearing and +0.02 from the dipolar fields between the atoms (without a sample's shape). Half the change in each element's spin–orbit energy is Co −0.16, Rh +0.56, Ir −0.71. That splits what two elements cause together equally between them, and would add up to the first part if second order were exact. Here the shares add up to −0.31, which is far from it, so they are at best a rough guide to which element causes the anisotropy.", "Orbital moments are means over a site's atoms, projected on orthogonalised (Löwdin) atomic orbitals, in second variation, and positive where parallel to the atom's spin.", "The dipolar part is summed over the spin density of the run without spin–orbit coupling. It leaves out each atom's field on itself, taking an atom to be all the points that lie nearest to it.", "In its projected form, r²SCAN sees the spin density only along the direction that is being tested, so a tilt of the spins away from that direction has no exchange field.", "The finest k-mesh has 6,750 points. The directions' energies are summed on it by tetrahedra, which have no smearing but converge more slowly with the k-mesh. The density, the spin and orbital moments and the elements' shares have a Gaussian smearing of 0.1 eV. The PAW data and the cutoff, of 627 eV, are the defaults of the DFT code."]}, "run_times": {"this_property": ["r²SCAN single point (16 atoms, 250 k-points, spin-polarised): 41 s on 8 vCPUs (Intel Xeon).", "NumPy and SciPy, dipolar sum over the spin density: 8 s on 8 vCPUs (Intel Xeon).", "r²SCAN single point with force-theorem magnetic anisotropy, continued from the converged state, 2 runs (16 atoms, 250 k-points, spin-polarised): 7.1 min (2,000-point k-mesh for the non-self-consistent bands) and 12 min (6,750-point k-mesh for the non-self-consistent bands) on 8 vCPUs (Intel Xeon).", "Together these used 2.7 vCPU-hours."]}}